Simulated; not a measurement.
{"formula": "ScP", "space_group": "P6_3/mmc", "property": "electric field gradients and quadrupole couplings", "method": {"name": "r²SCAN", "program": "dft", "known_error": "In our tests on 74 crystals, 83 quadrupole couplings of various elements lay typically 10% from the measured ones, and within 25% four times in five, though small ones can be far off."}, "notes": ["The gradients are for atoms at rest. Vzz is the tensor's principal value of largest size. A coupling is the size of eQVzz/h, for the isotope's tabulated quadrupole moment Q (Stone, IAEA, INDC(NDS)-0833, 2021). A site's number counts its element's sites in the structure's order."], "caution": "Some of these results are doubtful; see the notes after them.", "structure": {"cell": {"a": 3.747, "c": 12.592}, "sites": [["Sc", "4f", "1/3", "2/3", 0.6215], ["P", "2a", 0, 0, 0], ["P", "2c", "1/3", "2/3", 0.25]], "relaxed_in": "r²SCAN", "starting_structure": "a calculated one from the Alexandria database"}, "values": {"sites": {"Sc": {"Vzz_1e21_V_per_m2": -1.15, "asymmetry": 0.0, "Vzz_axis": "along c", "isotope": "45Sc", "quadrupole_coupling_size_MHz": 6.11, "highest_NQR_line_MHz": 1.31}, "P1": {"Vzz_1e21_V_per_m2": 0.22, "asymmetry": 0.0}, "P2": {"Vzz_1e21_V_per_m2": -0.17, "asymmetry": 0.0}}}, "ground_state": {"method": "r²SCAN", "program": "dft", "energy_above_hull_meV_per_atom": 57, "magnetic_order": "none"}, "notes_on_the_results": {"notes": ["At P1 and P2, a coarser mesh of k-points may change the gradient by up to a quarter, or by 0.04 × 10²¹ V/m² where it is small.", "The remaining notes are on the crystal's structure and ground state.", "The crystal lies 57 meV per atom above another structure of this formula, a measured one (COD 2310238) in space group Fm-3m."]}, "run_times": {"this_property": ["r²SCAN single point with electric field gradients (8 atoms, 3,388 k-points): 9 s on 16 vCPUs (Intel Xeon).", "r²SCAN single point with electric field gradients (8 atoms, 1,445 k-points): 11 s on 4 vCPUs (Intel Xeon).", "Together these used 3.1 vCPU-minutes."]}}